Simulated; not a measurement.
{"formula": "K3Tl3PbBr8", "space_group": "R-3m", "property": "electric field gradients and quadrupole couplings", "method": {"name": "r²SCAN+rVV10", "program": "dft", "known_error": "In our tests on 74 crystals, 83 quadrupole couplings of various elements lay typically 10% from the measured ones, and within 25% four times in five, though small ones can be far off."}, "notes": ["The gradients are for atoms at rest. Vzz is the tensor's principal value of largest size. A coupling is the size of eQVzz/h, for the isotope's tabulated quadrupole moment Q (Stone, IAEA, INDC(NDS)-0833, 2021). A site's number counts its element's sites in the structure's order.", "Spin–orbit coupling is left out, which can move the gradients at and beside Tl and Pb. In our tests it moved some heavy elements' by next to nothing, and Bi's in Bi₂Se₃ by over half.", "We haven't compared a gradient at Tl and Pb with measurement, so the known error doesn't cover it.", "The remaining notes are on the crystal's structure and ground state.", "Without spin–orbit coupling, the gap in r²SCAN+rVV10 of a halide of Tl or Pb is typically about 10% too narrow.", "With spin–orbit coupling a gap in r²SCAN+rVV10 is usually too narrow, so it needn't be nearer the real one than the gap without."], "structure": {"cell": {"a": 9.275, "c": 22.74}, "sites": [["K", "9d", 0.5, 0, 0.5], ["Tl", "9e", 0.5, 0, 0], ["Pb", "3b", 0, 0, 0.5], ["Br", "6c", 0, 0, 0.2476], ["Br", "18h", 0.1563, 0.8437, 0.5758]], "relaxed_in": "r²SCAN+rVV10", "starting_structure": "a calculated one from the Alexandria database"}, "values": {"sites": {"K": {"Vzz_1e21_V_per_m2": 0.51, "asymmetry": 0.62, "isotope": "39K", "quadrupole_coupling_size_MHz": 0.741, "highest_NQR_line_MHz": 0.393}, "Tl": {"Vzz_1e21_V_per_m2": 3.24, "asymmetry": 0.56}, "Pb": {"Vzz_1e21_V_per_m2": 0.69, "asymmetry": 0.0}, "Br1": {"Vzz_1e21_V_per_m2": 0.4, "asymmetry": 0.0, "Vzz_axis": "along c", "isotope": "79Br", "quadrupole_coupling_size_MHz": 3.0, "highest_NQR_line_MHz": 1.5}, "Br2": {"Vzz_1e21_V_per_m2": 5.91, "asymmetry": 0.09, "Vzz_axis": "towards a neighbouring Pb", "isotope": "79Br", "quadrupole_coupling_size_MHz": 44.1, "highest_NQR_line_MHz": 22.1}}}, "ground_state": {"method": "r²SCAN+rVV10", "program": "dft", "energy_above_hull_meV_per_atom": 33, "magnetic_order": "none"}, "notes_on_the_results": {"notes": ["By Löwdin's projections, Br1's p orbital along the axis of Vzz holds 1.86 electrons, and the two across it 1.86 each on average; Br2's p orbital along the axis of Vzz holds 1.80 electrons, and the two across it 1.86 each on average. These counts move charge from anions to cations, so they compare only between sites with like neighbours, and to about 0.03 electron. In our tests an imbalance of under 0.2 electron followed the gradient poorly."]}, "run_times": {"this_property": ["r²SCAN+rVV10 single point with electric field gradients (15 atoms, 4×4×4 k-mesh): 37 s on 4 vCPUs (Intel Xeon).", "r²SCAN+rVV10 single point (15 atoms, 4×4×4 k-mesh): 24 s on 4 vCPUs (AMD EPYC).", "Together these used 4.1 vCPU-minutes."]}}